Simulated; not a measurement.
{"formula": "LuCo3", "space_group": "R-3m", "property": "relaxed structure and formation energy", "method": {"name": "r²SCAN", "program": "dft", "known_error": "On magnetic metals in our tests, it missed measured formation enthalpies by 0.08 eV per atom and volumes by 2% on average. Its competing phases and elements may have used any of our builds. Put on one zero, their energies agreed within 0.13 meV per atom in nine of ten, but about one magnetic run in fifty ended in another state."}, "notes": ["A learned potential took the relaxation's first steps, and DFT finished it. No distortion of lower symmetry was looked for, except any that an order of spins or orbitals brings, so the crystal may be unstable against one.", "The hull is built from a list of measured and predicted phases of these elements, in the same method. Most of those were relaxed by a learned potential and then loosely by DFT, which in a few left the potential's cell as it was.", "In our tests the cohesive energies of 22 transition metals missed by 0.4 eV per atom on average, and a compound carries its elements' errors in proportion.", "The states at the Fermi level are averaged over about 0.1 eV.", "A label such as Lu1 counts that element's sites, in the structure's order.", "The formation energy is relative to hcp Lu (ferromagnetic in r²SCAN, unlike the real metal; the moments lower that metal by about 25 meV per Lu atom) and ferromagnetic fcc Co (lower in r²SCAN than its usual form).", "r²SCAN puts the magnetic metals Cr, Fe and Co too low in energy beside many of their compounds, so one that has been made can seem unstable, most of all where that element is among its competing phases. In our tests, the formation energies of CoSb, Co₂P, Zr₂Co, HfCo₂, FeGe, FeSi and Cr₃Si lay about 0.1 to 0.2 eV per atom above measured ones, but those of Pt's alloys with Cr or Fe (CrPt₃, FePt, FePt₃ and Fe₃Pt) lay about as far below.", "r²SCAN can give a metal moments that are too large, or that the real one lacks, and can choose the wrong order."], "caution": "Some of these results are doubtful; see the notes after them.", "values": {"formation_energy_eV_per_atom": -0.166, "energy_above_hull_meV_per_atom": 5, "cohesive_energy_eV_per_atom": 4.79, "band_gap_eV": 0.0, "states_at_fermi_level_per_eV_per_atom": 0.68, "unenhanced_sommerfeld_coefficient_mJ_per_K2_per_mol_of_atoms": 1.6, "density_g_per_cm3": 10.39, "volume_Å3_per_atom": 14.06, "magnetic_order": "ferromagnetic", "kind_of_order_is_decided_in_this_method": true, "net_moment_μB_per_formula_unit": 4.26, "dimensions_of_bonding": 3, "is_polar": false, "nearest_neighbours_Å": {"Co–Co": 2.4, "Lu–Co": 2.85}, "neighbours": {"Lu1": "18 Co (6 at 2.87 and 12 at 3.16 Å) and 2 Lu at 3.34 Å", "Lu2": "12 Co (6 at 2.85, 3 at 2.93 and 3 at 2.96 Å) and 4 Lu (3 at 3.11 and 1 at 3.34 Å)", "Co1": "6 Co at 2.46 Å and 6 Lu at 2.93 Å [icosahedron]", "Co2": "9 Co (3 at 2.40, 3 at 2.43 and 3 at 2.87 Å) and 3 Lu at 2.87 Å", "Co3": "7 Co at 2.40 to 2.49 Å and 5 Lu (2 at 2.85, 1 at 2.96 and 2 at 3.16 Å) [icosahedron]"}, "lowest_mixture_of_other_formulas": [{"formula": "Lu6Co23", "space_group": "Fm-3m", "share_of_atoms": 0.659, "formation_energy_eV_per_atom": -0.156, "structure_is_by_analogy": true}, {"formula": "LuCo2", "space_group": "Fd-3m", "share_of_atoms": 0.341, "formation_energy_eV_per_atom": -0.2, "structure_is_from": "the Materials Project"}], "energy_above_that_mixture_meV_per_atom": 5}, "structure": {"cell": {"a": 4.975, "c": 23.618}, "sites": [["Lu", "3a", 0, 0, 0], ["Lu", "6c", 0, 0, 0.1414], ["Co", "3b", 0, 0, 0.5], ["Co", "6c", 0, 0, 0.3323], ["Co", "18h", 0.1669, 0.8331, 0.2511]], "relaxed_in": "r²SCAN", "before_relaxation": {"source": "a calculated one from the Materials Project", "space_group": "R-3m", "cell": {"a": 4.92, "c": 24.166}, "sites": [["Lu", "3a", 0, 0, 0], ["Lu", "6c", 0, 0, 0.1397], ["Co", "3b", 0, 0, 0.5], ["Co", "6c", 0, 0, 0.3346], ["Co", "18h", 0.1652, 0.8348, 0.2514]]}}, "measured": ["The measured magnetic order is ferromagnetic (quoted by Neznakhin et al., Physical Review B, 2020).", "A real order can be non-collinear, or repeat over a longer distance than any of the few arrangements that are calculated."], "notes_on_the_results": {"notes": ["Another structure of this formula, one built by analogy with a form of YCo₃, in space group P6_3/mmc, lies 7 meV per atom above the crystal.", "The relaxed crystal is itself among the listed phases, one from the Materials Project, and the Materials Project or the COD lists a sample in its space group.", "In its magnetic order, a distortion strains the crystal by up to 2.7% and shifts atoms by up to 0.05 Å, which is averaged out in the structure that is given.", "The search for the ground state has two passes, and its times and messages cover both. That descent is used where it ends clearly lower. The competing phases had no such descent, so a magnetic one may have a lower state too, which would raise the crystal against it.", "The filling of the orbitals can lower the symmetry, and so split sites and k-points that would be equivalent. The space group, polarity and names of k-points here are those of the structure with any slight distortion averaged out. To within 0.01 Å, the relaxed atoms themselves have the space group C2/m."]}, "run_times": {"relaxation_and_ground_state": ["r²SCAN single point, 5 runs: from 20 s (12 atoms, 256 k-points, light settings) to 99 s (24 atoms, 338 k-points, spin-polarised) on 4 vCPUs, summing to 4.1 min.", "r²SCAN single point, 5 runs (spin-polarised): from 16 s (24 atoms, 128 k-points, light settings) to 37 s (24 atoms, 338 k-points) on 16 vCPUs, summing to 2.1 min.", "r²SCAN relaxation (12 atoms, 256 k-points, spin-polarised, 9 steps): 5.4 min on 16 vCPUs (Intel Xeon).", "r²SCAN relaxation (12 atoms, 500 k-points, spin-polarised, 3 steps): 4.6 min on 4 vCPUs (Intel Xeon).", "r²SCAN single point, 4 runs (12 atoms, 256 k-points, spin-polarised, light settings): 1.8 to 3.7 min each on 4 vCPUs, summing to 9.8 min.", "r²SCAN single point, 5 runs (spin-polarised): from 44 s (24 atoms, 128 k-points, light settings) to 4.5 min (12 atoms, 256 k-points, light settings) on 16 vCPUs, summing to 10 min.", "r²SCAN relaxation, 7 runs (spin-polarised): from 19 s (12 atoms, 256 k-points, 2 steps) to 3.2 min (24 atoms, 128 k-points, 10 steps) on 16 vCPUs, summing to 11 min.", "r²SCAN relaxation, 4 runs (spin-polarised): from 3.6 min (24 atoms, 128 k-points, 6 steps) to 7.9 min (12 atoms, 500 k-points, 10 steps) on 4 vCPUs (Intel Xeon), summing to 19 min.", "r²SCAN search for the lowest filling of the orbitals, 9 runs (spin-polarised): from 69 s (24 atoms, 128 k-points, light settings) to 5.1 min (12 atoms, 500 k-points) on 4 vCPUs (Intel Xeon), summing to 19 min.", "r²SCAN single point with band energies, 2 runs (12 atoms, 500 k-points, bands at 196 k-points, spin-polarised): 3.4 to 6.2 min each on 4 vCPUs (Intel Xeon).", "Together these used 12 vCPU-hours."]}}